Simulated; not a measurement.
{"formula": "LaNiSb", "space_group": "F-43m", "property": "surface energy and band edges", "of": {"face": "(1 1 1)", "terminations": ["half a plane of Sb, with Ni at 0.95 Å beneath it as cut", "half a plane of Sb, with La at 1.91 Å beneath it as cut"]}, "method": {"name": "r²SCAN on a slab", "program": "dft"}, "notes": ["The cut leaves half of one plane on each side, and a face that ends in a whole plane can have very different values.", "The cut breaks 15.9 La–Sb (3.30 Å), 10.6 Ni–Sb (2.86 Å) and 5.3 La–Ni (2.86 Å) bonds per nm², for the two new faces together.", "The slab's two sides differ, so its energy and stress are their means, and any pair of numbers is in the order of the terminations.", "The slab is bare and stoichiometric. A learned potential (PET-OMat) chose its cut.", "The values leave out spin–orbit coupling."], "caution": "Some of these results are doubtful; see the notes after them.", "values": {"mean_surface_energy_J_per_m2": null, "ionisation_energy_eV": null, "electron_affinity_eV": null}, "structure": {"cell": {"a": 6.603}, "sites": [["La", "4a", 0, 0, 0], ["Ni", "4c", 0.25, 0.25, 0.25], ["Sb", "4b", 0.5, 0.5, 0.5]], "relaxed_in": "r²SCAN", "starting_structure": "a calculated one from the Open Quantum Materials Database", "slab": {"atoms": 36, "thickness_A": 22.9, "surface_cell": {"a": 4.67, "b": 8.09, "gamma": 90.0}}}, "ground_state": {"method": "r²SCAN", "program": "dft", "energy_above_hull_meV_per_atom": 88, "magnetic_order": "none"}, "notes_on_the_results": {"notes": ["As cut, the slab has an electric field inside, from a polar cut or from charge that passes between its sides, and it wasn't relaxed. Another termination of this face needn't have one. Such a field tilts a slab's levels, and makes its energy depend on its thickness. So its figures are unreliable, and none is given as a value.", "The remaining notes are on the crystal's structure and ground state.", "Another structure of this formula, one from the Materials Project in space group P6_3/mmc, lies 33 meV per atom below the crystal.", "Without spin–orbit coupling, a narrow gap in r²SCAN of a compound of Sb, Te, Hg or Tl can be too wide as well as too narrow."], "on_the_method": {"known_error": "None applies, since it gives no value."}}, "run_times": {"this_property": ["The learned potential PET-OMat, first guess at the structure, which DFT may not use (3 atoms): 8 s on 4 vCPUs (AMD EPYC).", "The learned potential PET-OMat, screening and relaxations of candidate slabs, 3 runs (at most 128 atoms): from 25 s (1 face) to 77 s (8 faces) on 16 vCPUs, summing to 2.3 min.", "r²SCAN single point, 19 runs: from 7 s (3 atoms, 450 k-points) to 94 s (6 atoms, 1,428 k-points) on 4 vCPUs, summing to 8.9 min.", "r²SCAN single point, 12 runs (cell with vacuum): from 18 s (30 atoms, 30 k-points) to 3.5 min (36 atoms, 84 k-points) on 16 vCPUs, summing to 10 min.", "r²SCAN relaxation in a fixed cell, 10 runs (cell with vacuum): from 20 s (15 atoms, 25 k-points, 5 steps) to 67 s (30 atoms, 16 k-points, 5 steps) on 16 vCPUs, summing to 5.8 min.", "r²SCAN relaxation in a fixed cell (12 atoms, 25 k-points, cell with vacuum, 6 steps): 18 s on 4 vCPUs (AMD EPYC).", "r²SCAN single point with band energies, 4 runs (cell with vacuum): from 34 s (21 atoms, 36 k-points, bands at 28 k-points) to 2.1 min (36 atoms, 24 k-points, bands at 22 k-points) on 16 vCPUs, summing to 4.0 min.", "r²SCAN single point with band energies (3 atoms, 6×6×6 k-mesh, bands at 1 k-point): 6 s on 4 vCPUs (Intel Xeon).", "HSE06 single point with band energies (3 atoms, 6×6×6 k-mesh, bands at 2 k-points): 7 s on 16 vCPUs (AMD EPYC).", "HSE06 single point, 5 runs (cell with vacuum): from 42 s (15 atoms, 16 k-points) to 2.4 min (30 atoms, 9 k-points) on 16 vCPUs, summing to 6.1 min.", "Together these used 8.3 vCPU-hours.", "These runs were for 6 cuts of its faces together."]}}